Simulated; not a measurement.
{"formula": "Rb5NaO2Se", "space_group": "P4/mmm", "property": "effective masses", "method": {"name": "r²SCAN+rVV10 without spin–orbit coupling or phonons, as the bare bands' conductivity masses, averaged over each edge's carriers at 300 K", "program": "The DFT code and BoltzTraP2 26.3.1"}, "notes": ["A carrier's mass is the harmonic mean over directions.", "The distance to the next band is the least at one k-point, among the states within 0.1 eV of the edge.", "Values are capped at 50 mₑ. A heavier mass is only rough, and the interpolation's noise can make it far too light."], "caution": "Some of these results are doubtful; see the notes after them.", "structure": {"cell": {"a": 5.412, "c": 10.168}, "sites": [["Rb", "1a", 0, 0, 0], ["Rb", "4i", 0, 0.5, 0.2294], ["Na", "1b", 0, 0, 0.5], ["O", "2g", 0, 0, 0.2877], ["Se", "1c", 0.5, 0.5, 0]], "relaxed_in": "r²SCAN+rVV10", "starting_structure": "a calculated one from the Alexandria database"}, "values": {"electron_mass_mₑ": 0.48, "electron_masses_by_direction_mₑ": {"in the ab plane": 0.5, "along c": 0.45}, "electron_density_of_states_mass_mₑ": 0.46, "effective_density_of_conduction_states_at_300_K_per_cm3": 7.8e+18, "conduction_bottom_at": "Γ", "distance_to_the_next_conduction_band_eV": 2.35, "hole_mass_mₑ": 3.8, "hole_masses_by_direction_mₑ": {"in the ab plane": 2.5, "along c": "over 50"}, "hole_density_of_states_mass_mₑ": 9.7, "effective_density_of_valence_states_at_300_K_per_cm3": 7.5e+20, "valence_top_at": "Z", "distance_to_the_next_valence_band_eV": 0.0}, "ground_state": {"method": "r²SCAN+rVV10", "program": "dft", "energy_above_hull_meV_per_atom": 59, "magnetic_order": "none"}, "notes_on_the_results": {"notes": ["The valence band comes within 0.02 eV of its top at Γ too.", "Holes, whose edge lies at Z: 2.54 mₑ in the ab plane and 210 along c, with a harmonic mean of 3.78. Their band comes within 0.02 eV of that edge at Γ, where the gap counts as direct. Their density-of-states mass, with all bands and valleys, is 9.67 mₑ. Two bands meet at the edge, to within 5 meV.", "The gap of these bands, 0.79 eV, is well under HSE06's with spin–orbit coupling, 1.73, so their edges may be other states than the real ones, or have other shapes.", "The remaining notes are on the crystal's structure and ground state.", "At its size, the gap in r²SCAN+rVV10 is typically 20 to 40% too narrow, by our tests, and can be under half the real one."], "on_the_method": {"known_error": "We have no test on bands as narrow as its holes', whose masses depend strongly on the functional, and whose real carriers often hop as small polarons."}}, "run_times": {"this_property": ["r²SCAN+rVV10 single point with band energies, 3 runs (9 atoms, 72 k-points): from 6 s (bands at 3 k-points) to 12 s (bands at 30 k-points) on 4 vCPUs, summing to 29 s.", "r²SCAN+rVV10 single point with band energies, 4 runs (9 atoms, 72 k-points): from 13 s (bands at 153 k-points) to 18 s (bands at 320 k-points) on 16 vCPUs (Intel Xeon), summing to 63 s.", "BoltzTraP2, band interpolation and Boltzmann transport (9 atoms, 6 bands, 387 irreducible k-points): 10 s on 4 vCPUs (AMD EPYC).", "Together these used 19 vCPU-minutes."]}}